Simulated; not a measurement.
{"reaction": "SnCl3(OMe) → SnHCl3 + HCHO", "what": "β-Hydride elimination from OMe in trichloro(methoxo)tin, in the gas", "ligands": {"OMe": "methoxo"}, "about": "Each species is calculated as one uncharged molecule in vacuum, in its lowest form found, whatever its form in a real solid, liquid or vapour. Molecules are chosen to fill series, and some have never been made.", "series": ["β-Hydride elimination from OMe in MCl3(OMe), in the gas", "β-Hydride elimination from X in SnCl3X, in the gas", "β-Hydride elimination from OMe in Sn(OMe)Z3, in the gas"], "method": {"program": "The DFT code, in Gaussian basis sets, with all electrons and scalar relativity (X2C).", "structures": "Shapes, conformers and spins were searched with the learned potential OrbMol-v2. The lowest few of each spin were then relaxed in PBE0-D3(BJ), which also gave the harmonic vibrations. That used x2c-TZVPPall on C and H, and the energies' basis on other atoms.", "energies": "Single points on those structures, each with a search for lower electronic states, in x2c-TZVPPall (quadruple zeta from K on) with added diffuse functions, and with no counterpoise correction. Open shells are unrestricted, and so is a singlet where that lowers it. Each species has the spin that is lowest in ωB97M-V, which is the main method. ωB97M(2) is a double hybrid.", "CCSD(T)": "On restricted Hartree–Fock orbitals, in x2c-TZVPPall, plus MP2's change on going to x2c-QZVPPall with added diffuse functions. Hf to Hg instead have cc-pwCVTZ-PP and cc-pwCVQZ-PP, with core potentials. The valence is correlated, with any shells just under it, and the rest is frozen. It isn't extrapolated to a complete basis.", "thermal_terms": "An ideal gas at 1 bar, of rigid rotors with PBE0-D3(BJ)'s unscaled harmonic vibrations. The entropy of modes under about 100 cm⁻¹ is damped by Grimme's formula. Only one conformer counts, so entropies and free energies of floppy molecules are rough. All the methods share these terms, and the spin–orbit shift.", "charges_and_bond_orders": "Intrinsic charges and spin populations come from the DFT code's own form of intrinsic atomic orbitals, and bond orders are Wiberg–Mayer indices in similar orbitals.", "spin_orbit_coupling": "Its shift is that of self-consistent two-component PBE0, in a triple-zeta basis with spin–orbit core potentials on heavy atoms. A light degenerate radical has its first-order lowering instead, and a free F, Cl or Br atom has its hydride's shift plus that lowering (an atom's from the DFT code's built-in PBE atom)."}, "check_against_measurements": "This kind of step is unchecked, as the check had no such case. On 16 measured enthalpies of reductive elimination (of H2, CH4, SiH4 or a halogen, mostly from groups 13 and 14), ωB97M-V is off by a mean of 11 kJ/mol (3.7%), and passes the marks that were set beforehand.", "check_of_the_search": "Of 139 random reactions that were searched again, with 2.5 times the effort and other random starts, 0 of 263 species and 2 of 32 saddles came out over 4 kJ/mol lower. The largest fall in a barrier was 41 kJ/mol (13%). The reaction enthalpies moved by a mean of 0.1 kJ/mol (0.04%). That leaves out 1 whose repeat hadn't ended.", "products_less_reactants": {"enthalpy_at_298_K_kJ_per_mol": {"ωB97M-V": 101.0, "PBE0-D3(BJ)": 108.7, "r²SCAN-D4": 112.4, "ωB97M(2)": 104.5, "CCSD(T)": 102.3}, "agreement": "The 5 values agree on its sign. They span 11 kJ/mol, or 11% of ωB97M-V's.", "its_parts_kJ_per_mol": {"ωB97M-V electronic energy": 121.2, "spin–orbit shift": -0.2, "PBE0-D3(BJ) zero-point energy": -21.4, "heating to 298 K": 1.3}, "PBE0-D3(BJ)_entropy_at_298_K_J_per_mol_K": 145, "ωB97M-V_Gibbs_energy_at_1_bar_kJ_per_mol": {"298 K": 58, "500 K": 26, "700 K": -5}, "D3(BJ)_dispersion's_part_of_PBE0's_value_kJ_per_mol": 7.9}, "barrier": {"path": "One step, in the reactant's spin, in which a hydrogen moves from the ligand's β carbon to the centre, through a four-membered ring. No other mechanism was searched, and one may be faster.", "search": "It's the lowest found in 16 tries with the learned potential OrbMol-v2, refined in PBE0-D3(BJ). It was followed downhill to both sides in PBE0-D3(BJ) too.", "check_against_measurements": "This reaction counts as unchecked, as the check had too few cases like it. A check on 9 measured activation energies (of β-hydride elimination from alkyls of B, Al and Ga, and of the decay of SiH4, Si2H6 and GeH4) missed its marks, as only 5 gave a saddle in PBE0. With ωB97M-V added for such saddles, 9 of the same cases give one, and ωB97M-V is off by a mean of 10 kJ/mol (6.3%), and most on Si2H6, whose saddle lies under its products. Its changes between like molecules are 83% off, and too few are clear for a verdict.", "from_the_separate_reactants_to_the_saddle_without_tunnelling": {"enthalpy_at_298_K_kJ_per_mol": {"ωB97M-V": 228.5, "PBE0-D3(BJ)": 221.3, "r²SCAN-D4": 213.3, "ωB97M(2)": 234.1, "CCSD(T)": 234.3}, "agreement": "The 5 values agree on its sign. They span 21 kJ/mol, or 9% of ωB97M-V's.", "its_parts_kJ_per_mol": {"ωB97M-V electronic energy": 246.5, "spin–orbit shift": 0.0, "PBE0-D3(BJ) zero-point energy": -16.6, "heating to 298 K": -1.4}, "PBE0-D3(BJ)_entropy_at_298_K_J_per_mol_K": -7, "ωB97M-V_Gibbs_energy_at_1_bar_kJ_per_mol": {"298 K": 231, "500 K": 231, "700 K": 232}, "D3(BJ)_dispersion's_part_of_PBE0's_value_kJ_per_mol": -1.4}, "saddle_in_PBE0-D3(BJ)": {"imaginary_wavenumber_cm⁻¹": 696, "breaking": [{"bond": "C–H", "length_Å": 1.553, "order": 0.36}, {"bond": "Sn–O", "length_Å": 2.237, "order": 0.27}], "forming": [{"bond": "Sn–H", "length_Å": 1.85, "order": 0.43}], "moving_hydrogen's_intrinsic_charge_e": -0.11, "centre's_intrinsic_charge_e": 1.36, "atoms_Å": "Sn 0.000 0.000 0.000; Cl -1.234 1.563 -1.136; Cl 0.799 1.251 1.814; Cl 1.947 -0.878 -0.818; C -1.696 -1.854 -0.050; O -1.043 -1.630 -1.123; H -1.600 -2.823 0.462; H -2.649 -1.337 0.143; H -1.020 -1.073 1.109"}}, "rates": {"method": "Transition-state theory for this one path, with no tunnelling or recrossing. It's capped where the step or its reverse would outrun the collisions of hard spheres 5 Å across. It's the forward rate alone, in the high-pressure limit, so a small molecule at a reactor's pressure can be far slower, and a surface far faster. The rates aren't checked against measurements, and an error of 10 kJ/mol changes one 8-fold at 300 °C. The methods share their entropies, whose error can be tenfold too, and isn't in the spread.", "200 °C": {"log10_of_the_rate_per_s": {"ωB97M-V": -12.5, "PBE0-D3(BJ)": -11.7, "r²SCAN-D4": -10.9, "ωB97M(2)": -13.2, "CCSD(T)": -13.2}, "spread_across_methods_in_powers_of_ten": 2.3, "in_ωB97M-V": {"set_by": "the saddle", "ΔH_kJ_per_mol": 228, "log10_of_the_prefactor_of_exp(−ΔH/RT)_per_s": 12.7}}, "300 °C": {"log10_of_the_rate_per_s": {"ωB97M-V": -8.0, "PBE0-D3(BJ)": -7.4, "r²SCAN-D4": -6.6, "ωB97M(2)": -8.5, "CCSD(T)": -8.5}, "spread_across_methods_in_powers_of_ten": 1.9, "in_ωB97M-V": {"set_by": "the saddle", "ΔH_kJ_per_mol": 228, "log10_of_the_prefactor_of_exp(−ΔH/RT)_per_s": 12.8}}, "400 °C": {"log10_of_the_rate_per_s": {"ωB97M-V": -4.8, "PBE0-D3(BJ)": -4.3, "r²SCAN-D4": -3.7, "ωB97M(2)": -5.3, "CCSD(T)": -5.3}, "spread_across_methods_in_powers_of_ten": 1.6, "in_ωB97M-V": {"set_by": "the saddle", "ΔH_kJ_per_mol": 228, "log10_of_the_prefactor_of_exp(−ΔH/RT)_per_s": 12.9}}}, "species": [{"species": "SnCl3(OMe)", "name": "trichloro(methoxo)tin", "formula": "CH3Cl3OSn", "spin": "singlet", "starts_relaxed": {"by the learned potential": 16, "by DFT, until clearly higher": 2}, "in_PBE0-D3(BJ)": {"bonds_to_the_centre": [{"ligand": "Cl", "count": 2, "distances_Å": {"Sn–Cl": 2.3}, "bond_order": 0.83, "relaxed_force_constant_N_per_m": 239, "ligand's_intrinsic_charge_e": -0.35}, {"ligand": "Cl", "count": 1, "distances_Å": {"Sn–Cl": 2.284}, "bond_order": 0.88, "relaxed_force_constant_N_per_m": 256, "ligand's_intrinsic_charge_e": -0.32}, {"ligand": "OMe", "count": 1, "distances_Å": {"Sn–O": 1.932}, "bond_order": 0.74, "relaxed_force_constant_N_per_m": 353, "ligand's_intrinsic_charge_e": -0.43}], "angles_degrees": {"Cl–Sn–Cl": [108, 111], "Cl–Sn–O": [107, 110]}, "centre's_charge_e": {"intrinsic": 1.45, "Bader": 2.17}, "dipole_moment_D": 1.49, "highest_filled_level_eV": -8.74, "orbital_gap_eV": 5.98, "zero_point_energy_kJ_per_mol": 118.9, "entropy_at_298_K_J_per_mol_K": 418, "strongest_harmonic_infrared_bands_[cm⁻¹,km/mol]": [[394, 70], [406, 70], [593, 52], [1086, 191], [3018, 51]], "atoms_Å": "Sn 0.000 0.000 0.000; Cl 1.600 1.064 -1.264; Cl -1.626 -0.803 -1.415; Cl -0.900 1.429 1.538; C 1.447 -2.503 0.248; O 0.806 -1.464 0.970; H 2.272 -2.127 -0.365; H 1.854 -3.198 0.983; H 0.746 -3.046 -0.393"}}, {"species": "SnHCl3", "name": "trichlorohydridotin", "formula": "HCl3Sn", "spin": "singlet", "starts_relaxed": {"by the learned potential": 16, "by DFT, until clearly higher": 3}, "in_PBE0-D3(BJ)": {"bonds_to_the_centre": [{"ligand": "H", "count": 1, "distances_Å": {"Sn–H": 1.694}, "bond_order": 0.86, "relaxed_force_constant_N_per_m": 234, "ligand's_intrinsic_charge_e": -0.12}, {"ligand": "Cl", "count": 3, "distances_Å": {"Sn–Cl": 2.302}, "bond_order": 0.85, "relaxed_force_constant_N_per_m": 241, "ligand's_intrinsic_charge_e": -0.35}], "angles_degrees": {"Cl–Sn–Cl": [107], "Cl–Sn–H": [112]}, "centre's_charge_e": {"intrinsic": 1.18, "Bader": 1.91}, "dipole_moment_D": 2.01, "highest_filled_level_eV": -9.43, "orbital_gap_eV": 7.14, "zero_point_energy_kJ_per_mol": 27.5, "entropy_at_298_K_J_per_mol_K": 344, "strongest_harmonic_infrared_bands_[cm⁻¹,km/mol]": [[130, 10], [379, 12], [391, 166], [550, 106], [1995, 54]], "atoms_Å": "Sn 0.000 0.000 0.000; H 0.403 -1.642 0.093; Cl 0.072 0.768 -2.169; Cl 1.448 1.296 1.235; Cl -2.123 0.397 0.797"}}, {"species": "HCHO", "name": "formaldehyde", "formula": "CH2O", "smiles": "C=O", "spin": "singlet"}], "run_times": ["search over shapes, conformers and spins, with the learned potential OrbMol-v2, 3 runs (4 to 9 atoms): 12 to 28 s each on 4 vCPUs (AMD EPYC, Intel Xeon).", "PBE0-D3(BJ) relaxations and vibrations, in the DFT code, 3 runs (4 to 9 atoms): 8 to 290 s each on 4 vCPUs (AMD EPYC).", "single points in four functionals, with PBE0's charges and bond orders, in the DFT code, 4 runs (4 to 9 atoms): 11 to 89 s each on 4 vCPUs (AMD EPYC).", "PBE0 single points without and with spin–orbit coupling, in the DFT code, 4 runs (4 to 9 atoms): 3 to 19 s each on 4 vCPUs (AMD EPYC).", "CCSD(T) in a triple-zeta basis, and MP2 in a quadruple-zeta one, in the DFT code, 2 runs (9 atoms): 49 to 63 s each on 16 vCPUs (AMD EPYC).", "CCSD(T) in a triple-zeta basis, and MP2 in a quadruple-zeta one, in the DFT code (5 atoms): 21 s on 8 vCPUs (AMD EPYC).", "CCSD(T) in a triple-zeta basis, and MP2 in a quadruple-zeta one, in the DFT code (4 atoms): 4 s on 4 vCPUs (AMD EPYC).", "search for the saddle point, with the learned potential OrbMol-v2 (9 atoms): 147 s on 4 vCPUs (AMD EPYC).", "PBE0-D3(BJ) saddle search and vibrations, in the DFT code (9 atoms): 531 s on 4 vCPUs (AMD EPYC)."]}